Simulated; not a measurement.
{"formula": "Pm3AgO6", "space_group": "P-1", "property": "relaxed structure and formation energy", "method": {"name": "r²SCAN", "program": "our DFT code", "known_error": "On compounds of trivalent lanthanides with 4f in the core in our tests, it missed measured volumes by 1.5% and five formation enthalpies by 0.1 eV per atom on average. Its competing phases and elements may have used any of our builds. Put on one zero, their energies agreed within 0.13 meV per atom in nine of ten, but about one magnetic run in fifty ended in another state."}, "notes": ["A learned potential took the relaxation's first steps, and DFT finished it. No distortion of lower symmetry was looked for, except any that an order of spins or orbitals brings, so the crystal may be unstable against one.", "The hull is built from a list of measured and predicted phases of these elements, in the same method. Most of those were relaxed by a learned potential and then loosely by DFT, which in a few left the potential's cell as it was.", "The density takes Pm's mass number as 145.", "A label such as Pm1 counts that element's sites, in the structure's order.", "The formation energy is relative to fcc Ag, double hcp Pm and O₂ molecules.", "Our list of phases has no other structure of this formula, so none was compared.", "Pm is calculated as trivalent, with its 4f electrons held in the core, so their moment and levels are left out. Its PAW file is pslibrary's, regenerated with an added f projector that was set by agreement with VASP.", "Holding 4f in the core leaves false steps in formation energy from one lanthanide to the next. In our tests against measurement, and relative to La₂O₃, the sesquioxides in plain r²SCAN are bound too weakly by 0.4 eV for each Pr, 0.25 for Nd and 0.1 for Sm, and too strongly by up to 0.1 for Tb to Er and 0.2 for Tm. Gd's and Lu's, with 4f in the valence, are 0.15 and 0.2 too weak on that scale. The steps are smaller in alloys. The energy above the hull mostly cancels these steps. A frozen 4f shell overstates the lanthanides' contraction. In our r²SCAN tests against measured cells, insulators' volumes were typically 2% too large with Pr or Nd and 1 to 2% too small with Dy to Tm, against 0.5% too large with Y, La or Lu.", "Promethium has no stable isotope, so this crystal is radioactive.", "In our tests on oxides and fluorides of Cu or Ag that is beyond divalent, the gap in r²SCAN was typically 45 to 65% narrower than HSE06's, which may itself be too wide."], "structure": {"cell": {"a": 3.757, "b": 5.667, "c": 7.092, "alpha": 91.01, "beta": 103.13, "gamma": 91.09}, "sites": [["Ag", "1a", 0, 0, 0], ["Pm", "1b", 0, 0, 0.5], ["Pm", "2i", 0.3881, 0.4712, 0.2323], ["O", "2i", 0.13, 0.7919, 0.7974], ["O", "2i", 0.1547, 0.2961, 0.8811], ["O", "2i", 0.4843, 0.7442, 0.4809]], "relaxed_in": "r²SCAN", "before_relaxation": {"source": "a guess, made by putting other elements into another crystal's structure, and relaxing or resizing it with learned potentials", "space_group": "P-1", "cell": {"a": 3.825, "b": 5.607, "c": 6.963, "alpha": 91.72, "beta": 102.52, "gamma": 90.56}, "sites": [["Ag", "1a", 0, 0, 0], ["Pm", "1b", 0, 0, 0.5], ["Pm", "2i", 0.3887, 0.4701, 0.2333], ["O", "2i", 0.1266, 0.7944, 0.7943], ["O", "2i", 0.1569, 0.3022, 0.8848], ["O", "2i", 0.4827, 0.7439, 0.4791]]}}, "values": {"formation_energy_eV_per_atom": -2.838, "energy_above_hull_meV_per_atom": 0, "band_gap_eV": 1.45, "gap_is_direct": false, "least_direct_gap_eV": 1.55, "density_g_per_cm3": 7.21, "volume_Å3_per_atom": 14.7, "magnetic_order_without_4f_moments": "none", "dimensions_of_bonding": 3, "is_polar": false, "nearest_neighbours_Å": {"Ag–O": 1.99, "Pm–O": 2.29}, "neighbours": {"Ag": "4 O (2 at 1.99 and 2 at 2.03 Å) [AgO₄ square]", "Pm1": "8 O (4 at 2.37, 2 at 2.39 and 2 at 3.09 Å) [distorted PmO₈ cube]", "Pm2": "7 O at 2.29 to 2.62 Å", "O1": "1 Ag at 1.99 Å and 3 Pm (1 at 2.39, 1 at 2.40 and 1 at 2.41 Å)", "O2": "1 Ag at 2.03 Å and 4 Pm (3 at 2.43 to 2.62 and 1 at 3.09 Å)", "O3": "4 Pm (1 at 2.29, 1 at 2.35 and 2 at 2.37 Å)"}, "shortest_distances_of_other_pairs_Å": {"Ag–Pm": 3.25, "Pm–Pm": 3.6, "Ag–Ag": 3.76}, "lowest_mixture_of_other_formulas": [{"formula": "Pm2O3", "space_group": "Ia-3", "share_of_atoms": 0.5, "formation_energy_eV_per_atom": -3.675, "structure_is_from": "the Materials Project"}, {"formula": "PmAg2O4", "space_group": "C2/c", "share_of_atoms": 0.35, "formation_energy_eV_per_atom": -1.479, "structure_is_by_analogy": true}, {"formula": "Pm2O2(O2)", "space_group": "C2/m", "share_of_atoms": 0.15, "formation_energy_eV_per_atom": -3.118, "structure_is_by_analogy": true}], "energy_above_that_mixture_meV_per_atom": -15}, "notes_on_the_results": {"notes": ["Through its 4 O, Ag shares edges with 4 Pm, and corners with 6 Pm. Through its 8 O, Pm1 shares edges with 2 Ag and 10 Pm, and corners with 2 Pm. Through its 7 O, Pm2 shares edges with 1 Ag and 9 Pm, and corners with 3 Ag and 1 Pm.", "The relaxed crystal is itself among the listed phases, one built by analogy with a form of Sm₃AuO₆.", "No moments survive from a start with parallel spins.", "The band gap is indirect, from the zone-boundary point k = (0, 0.5, −0.5) to the zone-boundary point k = (0, 0.5, 0). The least direct gap lies at the zone-boundary point k = (0, 0.5, −0.5). Here k is in the reciprocal axes of the conventional cell."]}, "run_times": {"relaxation_and_ground_state": ["The learned potential PET-OMat, first guess at the structure, which DFT may not use (10 atoms): 14 s on 4 vCPUs (AMD EPYC).", "Our DFT code, r²SCAN single point (10 atoms, 72 k-points, spin-polarised): 17 s on 4 vCPUs (Intel Xeon).", "Our DFT code, r²SCAN single point (10 atoms, 256 k-points): 20 s on 16 vCPUs (Intel Xeon).", "Our DFT code, r²SCAN relaxation (10 atoms, 72 k-points, 6 steps): 14 s on 16 vCPUs (Intel Xeon).", "Our DFT code, r²SCAN single point with band energies (10 atoms, 72 k-points, bands at 208 k-points): 8 s on 16 vCPUs (Intel Xeon).", "Our DFT code, r²SCAN single point with band energies, 2 runs (10 atoms, 72 k-points): 12 s (bands at 37 k-points) and 13 s (bands at 30 k-points) on 4 vCPUs (Intel Xeon).", "Together these used 15 vCPU-minutes."]}}